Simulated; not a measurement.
{"formula": "SrCuMg(PO4)2", "space_group": "P-1", "property": "Bader charges", "method": {"name": "r²SCAN+U (U = 3 eV on Cu), with Bader's analysis of the density", "program": "our DFT code", "known_error": "In our tests on over 100 crystals, our DFT code's and VASP's mean charges of an element differed by 0.01 e in the median, and by about 0.3 e at most, in perchlorates, where our DFT code's match a calculation with all the electrons."}, "notes": ["Sites are numbered by element in the order of the structure's list, and are given only where an element's atoms differ by 0.05 e or more.", "A Bader charge is not an oxidation state: in a salt it's usually smaller, and in an alloy it also counts how the atoms share the space.", "Our own script averages the atoms' charges, and gives any maximum of the density on a bond between two like atoms of a non-metal or metalloid to those atoms.", "The remaining notes are on the crystal's structure and ground state.", "In our tests on ten oxides and oxychlorides of divalent Cu, the gap in r²SCAN with a U missed measured ones by 0.4 eV on average, and was from 1.0 too narrow to 0.4 too wide.", "r²SCAN+U can choose the wrong magnetic order, or give one to a crystal that really has none."], "structure": {"cell": {"a": 5.601, "b": 6.6, "c": 9.1, "alpha": 109.29, "beta": 101.63, "gamma": 99.32}, "sites": [["Sr", "2i", 0.2355, 0.2005, 0.4388], ["Cu", "2i", 0.142, 0.8546, 0.0471], ["Mg", "2i", 0.4987, 0.4184, 0.1502], ["P", "2i", 0.1095, 0.5732, 0.2561], ["P", "2i", 0.3426, 0.0274, 0.7994], ["O", "2i", 0.118, 0.4037, 0.092], ["O", "2i", 0.1219, 0.9359, 0.857], ["O", "2i", 0.1396, 0.481, 0.7024], ["O", "2i", 0.1531, 0.8047, 0.2495], ["O", "2i", 0.2473, 0.9878, 0.6218], ["O", "2i", 0.3413, 0.5549, 0.3725], ["O", "2i", 0.4503, 0.1032, 0.1753], ["O", "2i", 0.4618, 0.2761, 0.9065]], "relaxed_in": "r²SCAN+U (U = 3 eV on Cu)", "starting_structure": "a calculated one from the Materials Project"}, "values": {"mean_charges_e": {"Sr": 1.71, "Cu": 1.29, "Mg": 1.78, "P": 3.87, "O": -1.56}, "charges_of_unlike_sites_e": {"O1": -1.53, "O2": -1.51, "O3": -1.61, "O4": -1.51, "O5": -1.58, "O6": -1.6, "O7": -1.55, "O8": -1.62}, "mean_basin_volumes_Å3": {"Sr": 16.8, "Cu": 9.0, "Mg": 5.0, "P": 2.7, "O": 14.3}}, "ground_state": {"method": "r²SCAN+U", "program": "our DFT code", "energy_above_hull_meV_per_atom": 4, "magnetic_order": "antiferromagnetic"}, "run_times": {"this_property": ["Our DFT code, r²SCAN+U single point with Bader charges (26 atoms, 140 k-points, spin-polarised): 2.0 min on 16 vCPUs (AMD EPYC)."]}}